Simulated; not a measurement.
{"formula": "TaMnP", "space_group": "P-62m", "property": "plasma frequency and Fermi velocity", "method": {"name": "r²SCAN", "program": "The DFT code and BoltzTraP2 26.3.1", "known_error": "In our tests on 28 metals, its plasma frequencies missed the measured ones by 13% in the median and were mostly too high, most of all in the magnets Fe and FeSn, at 1.7 and 2.6 times the measured."}, "notes": ["BoltzTraP2 interpolated the bands from 690 irreducible k-points. The sums over the Fermi surface are at 300 K, without spin–orbit coupling. The plasma frequency is Drude's, unscreened. All electrons are taken to have one mean free path λ, which isn't calculated. Correlations that make electrons heavier are left out.", "These are the figures of the magnetic order that is given, and can change much with that order.", "The remaining notes are on the crystal's structure and ground state.", "r²SCAN can give a metal moments that are too large, or that the real one lacks, and can choose the wrong order."], "caution": "The crystal's structure or ground state is in some doubt; see the notes after the results.", "structure": {"cell": {"a": 6.315, "c": 3.467}, "sites": [["Ta", "3f", 0.4085, 0, 0], ["Mn", "3g", 0.7493, 0, 0.5], ["P", "1a", 0, 0, 0], ["P", "2d", "1/3", "2/3", 0.5]], "relaxed_in": "r²SCAN", "starting_structure": "a calculated one from the Open Quantum Materials Database"}, "values": {"plasma_frequency_eV": 2.51, "rms_fermi_velocity_1e5_m_per_s": 2.78, "resistivity_times_mean_free_path_1e-16_ohm_m2": 23.2, "lowest_plasma_frequency_eV": 2.25, "highest_plasma_frequency_eV": 2.96, "resistivity_times_mean_free_path_along_best_axis_1e-16_ohm_m2": 17.8, "resistivity_times_mean_free_path_along_worst_axis_1e-16_ohm_m2": 27.4, "spin_polarisation_of_current_percent": 5}, "ground_state": {"method": "r²SCAN", "program": "dft", "energy_above_hull_meV_per_atom": 32, "magnetic_order": "ferrimagnetic"}, "notes_on_the_results": {"notes": ["The plasma frequency is 2.25 eV in the ab plane and 2.96 along c, with a root mean square of 2.51.", "The resistivity times λ is 27.4 × 10⁻¹⁶ Ω m² in the ab plane and 17.8 along c, with a harmonic mean of 23.2.", "The mean plasma frequency is 1.82 eV for the majority spin and 1.73 eV for the minority spin, which add in squares. In these sums the two spins have 0.22 and 0.19 states per eV and atom, with root-mean-square velocities of 2.76 and 2.80 × 10⁵ m/s. With one relaxation time, the current's spin polarisation is 5%, in favour of the majority spin.", "The remaining notes are on the crystal's structure and ground state.", "The crystal lies 32 meV per atom above another structure of this formula, one from the Materials Project in space group Pnma.", "A non-collinear magnetic order, of which none was calculated, is likely to be lower.", "In its magnetic order, a distortion shifts atoms by up to 0.02 Å, which is averaged out in the structure that is given."]}, "run_times": {"this_property": ["r²SCAN single point with band energies, 5 runs (9 atoms, 960 k-points, spin-polarised): from 23 s (bands at 112 k-points) to 74 s (bands at 320 k-points) on 16 vCPUs, summing to 3.9 min.", "BoltzTraP2, band interpolation and Boltzmann transport, 3 runs (9 atoms, 9 bands): from 3 s (112 irreducible k-points) to 5 s (690 irreducible k-points) on 4 vCPUs (AMD EPYC), summing to 12 s.", "Together these used 63 vCPU-minutes."]}}